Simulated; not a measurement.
{"formula": "MgPd14Bi", "space_group": "P4/mmm", "property": "optical response and colour of a metal", "method": {"name": "r²SCAN", "program": "dft", "known_error": "In our tests on 21 metals, its reflectance near 633 nm missed the measured one by 4 percentage points in the median, but by 19 to 28 in copper, TiN and AuAl₂, and in an earlier test by 38 in VN."}, "notes": ["The spectrum is that of independent particles, without local fields or spin–orbit coupling. The free electrons' damping isn't calculated, but taken as 0.1 eV. The transitions between bands are smeared by 0.1 eV, and their lifetimes, which would smooth peaks and dips, are left out.", "A reflectance is a flat surface's at normal incidence, and the colour is that of its mirror reflection in daylight. They and ε are means over polarisations. The film is free-standing and has that mean ε, and the sunlight is AM1.5G. The sphere is far smaller than the wavelength, and a value for a range is a mean over photon energy.", "The lowest plasmon is taken as the first energy at which ε₁ rises through zero with an ε₂ under 2, or under 5 if that zero is sharp."], "structure": {"cell": {"a": 5.626, "c": 7.843}, "sites": [["Mg", "1a", 0, 0, 0], ["Pd", "1b", 0, 0, 0.5], ["Pd", "1d", 0.5, 0.5, 0.5], ["Pd", "2e", 0, 0.5, 0.5], ["Pd", "2f", 0, 0.5, 0], ["Pd", "8r", 0.2472, 0.2472, 0.2532], ["Bi", "1c", 0.5, 0.5, 0]], "relaxed_in": "r²SCAN", "starting_structure": "a calculated one from the Alexandria database"}, "values": {"unscreened_plasma_energy_of_free_electrons_eV": 3.64, "least_unscreened_plasma_energy_over_polarisations_eV": 3.3, "polarisation_of_plasmon_and_onset": "across c", "lowest_plasmon_eV": null, "interband_onset_eV": null, "reflectance_percent": {"450 nm": 60, "550 nm": 64, "633 nm": 67, "650 nm": 68}, "permittivity_at_633_nm": {"ε1": -12, "ε2": 20}, "interband_ε2": {"0.5 eV": 116, "0.75 eV": 70, "1 eV": 52, "1.25 eV": 37, "1.5 eV": 28, "2 eV": 19, "3 eV": 10, "5 eV": 5.4}, "plasmonic_quality_−ε1/ε2_at_633_nm": 0.6, "colour_CIELAB": {"L*": 84, "a*": 1, "b*": 3, "C*": 4}, "sunlight_absorbed_by_an_opaque_piece_percent": 31, "daylight_through_a_10_nm_film_percent": 24, "width_of_hyperbolic_range_eV": 0.0, "absorption_of_a_small_sphere_in_water_um2_per_um3": {"400 to 700 nm": 17, "700 to 1350 nm": 3.7}, "mean_interband_ε2_from_800_to_2500_nm": 56}, "ground_state": {"method": "r²SCAN", "program": "dft", "energy_above_hull_meV_per_atom": 21, "magnetic_order": "none"}, "notes_on_the_results": {"notes": ["The free electrons' plasma energy is 3.64 eV (3.8 across c and 3.3 along c). The plasmon is given for light polarised across c, where the crystal conducts best. That polarisation's ε₁ first rises through zero at 7.36 eV, but with an ε₂ of 2.7 that is too damped to count as a plasmon. With such a loss a zero counts only if its width is under a fifth of its energy, and this one's width is 6.07 eV. That polarisation has no plasmon up to 24 eV.", "For light polarised across c, the ε₂ of the transitions between bands is already over 1 at 0.3 eV, the lowest energy that is looked at, so no onset is given.", "The absorption of a small sphere of it in water has no strong, clear peak between 0.5 and 5 eV, but rises to 90 μm² per μm³ by 5 eV. The sphere's plasmon needs ε₁ near −3.5 and a small ε₂."]}, "run_times": {"this_property": ["r²SCAN single point with independent-particle optics (16 atoms, 256 k-points, 286 bands, k·p interpolation between the k-points): 6.2 min on 4 vCPUs (AMD EPYC)."]}}